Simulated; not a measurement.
{"series": "Loss of NMe2 from Zr(NMe2)2Z2 as a radical, in the gas", "what_changes": "the ligand Z, which stays", "about": "These values are gathered from the members' own records, and the series may have further members that aren't given here. A pair of members is compared in the methods that have both. The methods disagree on it if two put it in opposite orders, each by more than any stated margin, and it's otherwise too close to tell if one is within that margin. Signs are counted likewise. A percentage is null where the mean size is within the margin. Agreement between methods doesn't show that they're right.", "quantities": [{"quantity": "the reaction's enthalpy at 298 K, in kJ/mol", "methods_and_checks": ["Single points, in Gaussian bases, on PBE0-D3(BJ) structures, with shared vibrational and spin–orbit terms. CCSD(T) is in a triple-zeta basis, with MP2's correction to quadruple zeta. A member may never have been made. The check that follows covers only the members that are marked as within it. On 30 measured transition metals' bond enthalpies (nearly all to F, Cl or methyl, and none of them to Zr or Hf), ωB97M-V is off by a mean of 18 kJ/mol (4.8%), and passes the marks that were set beforehand."], "members": [{"member": "ZrCp2(NMe2)2 (Z = Cp)", "ωB97M-V": 284.4, "PBE0-D3(BJ)": 270.2, "r²SCAN-D4": 265.4, "ωB97M(2)": 293.1}, {"member": "ZrCl2(NMe2)2 (Z = Cl)", "ωB97M-V": 369.0, "PBE0-D3(BJ)": 359.2, "r²SCAN-D4": 350.8, "ωB97M(2)": 376.9, "CCSD(T)": 377.7}, {"member": "Zr(NH2)2(NMe2)2 (Z = NH2, amido)", "ωB97M-V": 362.6, "PBE0-D3(BJ)": 345.8, "r²SCAN-D4": 335.8, "ωB97M(2)": 366.7, "CCSD(T)": 367.6}, {"member": "Zr(NMe2)2(OH)2 (Z = OH, hydroxo)", "ωB97M-V": 352.7, "PBE0-D3(BJ)": 338.5, "r²SCAN-D4": 327.4, "ωB97M(2)": 355.4, "CCSD(T)": 357.2}, {"member": "Zr(NMe2)2(OiPr)2 (Z = OiPr, isopropoxo)", "ωB97M-V": 358.1, "PBE0-D3(BJ)": 344.3, "r²SCAN-D4": 332.5, "ωB97M(2)": 359.7, "CCSD(T)": 361.8}], "agreement": {"margin": 4.0, "all methods": {"on_each_member's_sign": {"agree": 5, "disagree": 0}, "on_each_pair's_order": {"agree": 9, "disagree": 0, "too_close_to_tell": 1}}, "PBE0-D3(BJ) against ωB97M-V": {"on_each_member's_sign": {"agree": 5, "disagree": 0}, "on_each_pair's_order": {"agree": 9, "disagree": 0, "too_close_to_tell": 1}, "mean_difference": -13.8, "mean_absolute_difference_as_percent_of_the_mean_size": 4.0, "mean_absolute_difference_in_changes_between_members_as_percent_of_their_mean_size": 8.0}, "r²SCAN-D4 against ωB97M-V": {"on_each_member's_sign": {"agree": 5, "disagree": 0}, "on_each_pair's_order": {"agree": 9, "disagree": 0, "too_close_to_tell": 1}, "mean_difference": -23.0, "mean_absolute_difference_as_percent_of_the_mean_size": 6.7, "mean_absolute_difference_in_changes_between_members_as_percent_of_their_mean_size": 13.3}, "ωB97M(2) against ωB97M-V": {"on_each_member's_sign": {"agree": 5, "disagree": 0}, "on_each_pair's_order": {"agree": 10, "disagree": 0}, "mean_difference": 5.0, "mean_absolute_difference_as_percent_of_the_mean_size": 1.4, "mean_absolute_difference_in_changes_between_members_as_percent_of_their_mean_size": 10.8}, "CCSD(T) against ωB97M-V": {"on_each_member's_sign": {"agree": 4, "disagree": 0}, "on_each_pair's_order": {"agree": 6, "disagree": 0}, "mean_difference": 5.47, "mean_absolute_difference_as_percent_of_the_mean_size": 1.5, "mean_absolute_difference_in_changes_between_members_as_percent_of_their_mean_size": 29.0}}}, {"quantity": "the length of the bond that breaks, in Å", "methods_and_checks": ["Relaxed in PBE0-D3(BJ), in the DFT code. On 33 measured gas-phase bond lengths, PBE0-D3(BJ) is off by a mean of 0.009 Å (0.5%), and passes the marks that were set beforehand."], "members": [{"member": "ZrCp2(NMe2)2 (Z = Cp)", "PBE0-D3(BJ)": 2.088}, {"member": "ZrCl2(NMe2)2 (Z = Cl)", "PBE0-D3(BJ)": 1.999}, {"member": "Zr(NH2)2(NMe2)2 (Z = NH2, amido)", "PBE0-D3(BJ)": 2.043}, {"member": "Zr(NMe2)2(OH)2 (Z = OH, hydroxo)", "PBE0-D3(BJ)": 2.044}, {"member": "Zr(NMe2)2(OiPr)2 (Z = OiPr, isopropoxo)", "PBE0-D3(BJ)": 2.05}]}]}